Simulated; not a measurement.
{"formula": "UPTe", "space_group": "I4/mmm", "property": "magnetic ground state among collinear orders", "method": {"name": "r²SCAN", "program": "dft", "known_error": "On compounds of Ce, Yb and the actinides in our tests, it told rightly whether a magnet has a net moment or is an antiferromagnet in 29 of 41, and gave moments to 30 of 43 that have no magnetic order."}, "notes": ["The moments are spins alone, and a site's is that within a sphere whose radius is about 0.4 of its atom's shortest bond.", "The values with spin–orbit coupling rest on a further run, with no atom moved and the spins started along c. All the others leave it out.", "A partly filled 5f shell has several states in r²SCAN, and a calculation can end in one that is up to 0.1 eV per atom above the lowest, with another gap and another ranking of the magnetic orders. In our tests, r²SCAN's volumes for metals with moments on uranium ran from 4% too small to 7% too large.", "The moments on uranium are the spins alone, without the orbital moment, which opposes the spin and is usually as large or larger. The real moments on uranium, and their order, may be quite different, and in many such metals they vanish.", "The fillings of the 5f orbitals in these states weren't compared, so some of the difference between them may not be a coupling of the spins.", "DFT can miss strong correlation in the 5f bands of uranium, so the real states at the Fermi level may be quite different.", "r²SCAN can give a metal moments that are too large, or that the real one lacks, and can choose the wrong order."], "caution": "Some of these results are doubtful; see the notes after them.", "structure": {"cell": {"a": 4.141, "c": 17.098}, "sites": [["U", "4e", 0, 0, 0.1115], ["P", "4c", 0, 0.5, 0], ["Te", "4e", 0, 0, 0.3161]], "relaxed_in": "r²SCAN", "starting_structure": "a measured one from the Crystallography Open Database"}, "values": {"magnetic_order": "antiferromagnetic", "kind_of_order_is_decided_in_this_method": true, "net_moment_μB_per_formula_unit": 0.0, "site_moments_μB": {"U": [2.09, -2.09], "Te": [0.05, -0.05]}, "with_spin_orbit": {"sizes_of_spin_moments_μB": {"U": 1.91}}, "without_it_on_the_same_k_points": {"sizes_of_spin_moments_μB": {"U": 2.08}}, "list_of_orders_from_another_structure_or_filling": [{"order": "spins opposed in all of the U–U pairs at 3.74 Å, half at 4.13 Å, half at 5.63 Å and all at 5.84 Å", "energy_meV_per_magnetic_atom": -84}, {"order": "spins opposed in none of the U–U pairs at 3.74 Å, all at 4.13 Å, half at 5.63 Å and none at 5.84 Å", "energy_meV_per_magnetic_atom": -59}, {"order": "the ground state's order (spins opposed in all of the U–U pairs at 3.74 Å, none at 4.13 Å, all at 5.63 Å and none at 5.84 Å)", "energy_meV_per_magnetic_atom": -58}, {"order": "spins opposed in all of the U–U pairs at 3.74 Å, none at 4.13 Å, none at 5.63 Å and none at 5.84 Å", "energy_meV_per_magnetic_atom": -47}, {"order": "parallel spins", "energy_meV_per_magnetic_atom": 0}]}, "measured": ["The measured magnetic order is ferromagnetic, down to 4.2 K, by magnetic measurements, on single crystals and powders (Zygmunt and Czopnik, Physica Status Solidi (a), 1973).", "The measured ordered moment of its U atoms is 1.44 μB, at liquid helium temperature, by neutron diffraction (Zygmunt et al., Physica Status Solidi (a), 1974). In U the orbital moment opposes the spin and is often the larger, so the measured moment can't be compared with a calculated spin, and any nearness of the two is chance.", "A real order can be non-collinear, or repeat over a longer distance than any of the few arrangements that are calculated.", "An ordered moment that is measured by neutrons includes the orbital part, and in an antiferromagnet is lowered by zero-point fluctuations of the spins, while a calculated one is the spin within a sphere.", "Measured: saturation moment per atom 0.4567 μB (5 K, spontaneous moment from easy-axis magnetisation)."], "ground_state": {"method": "r²SCAN", "program": "dft", "energy_above_hull_meV_per_atom": 6}, "notes_on_the_results": {"notes": ["By their coarse meshes of k-points, the list's energies can be several meV off.", "The runs in the list of orders had another structure, spin state or filling of the orbitals than the ground state, so their energies don't measure the coupling of its spins.", "Spins are opposed in all of the U–U pairs at 3.81 Å and in none at 4.14 Å. The spins form alternating (001) layers, 3.8 to 4.7 Å apart.", "This is the lowest state found from nine collinear starts. The list's distances and energies, per U, are from rougher runs with fewer k-points, on the structure to which parallel spins first relaxed. With the two compared states relaxed and with the full k-points, this state lies 44 meV per U below parallel spins. The order that is lowest in the list ends 83 meV per U above this one. The list leaves out further states, from −15.7 up.", "Parallel spins gain 128 meV per U by a distortion that changes the crystal's symmetry, to which an opposed order led, and the comparison allows for that. Much of that gain may come from another filling of the f orbitals, and not from the atoms' moves.", "A distortion to a lower symmetry strains the crystal by up to 0.5%, which is averaged out in the structure that is given."]}}